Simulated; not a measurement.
{"formula": "Ca2Bi2O2Se3", "space_group": "C2/m", "property": "Bader charges", "method": {"name": "r²SCAN, with Bader's analysis of the density", "program": "our DFT code", "known_error": "In our tests on over 100 crystals, our DFT code's and VASP's mean charges of an element differed by 0.01 e in the median, and by about 0.3 e at most, in perchlorates, where our DFT code's match a calculation with all the electrons."}, "notes": ["A Bader charge is not an oxidation state: in a salt it's usually smaller, and in an alloy it also counts how the atoms share the space.", "Our own script averages the atoms' charges, and gives any maximum of the density on a bond between two like atoms of a non-metal or metalloid to those atoms.", "The values leave out spin–orbit coupling.", "The remaining notes are on the crystal's structure and ground state.", "Without spin–orbit coupling, the gap in r²SCAN of a compound of Pb, Bi or Po can be far wider than the real one, as it is in PbTe and Bi₂Te₃.", "With spin–orbit coupling a gap in r²SCAN is usually too narrow, so it needn't be nearer the real one than the gap without."], "structure": {"cell": {"a": 13.262, "b": 4.004, "c": 9.269, "beta": 122.46}, "sites": [["Ca", "4i", 0.1184, 0, 0.4036], ["Bi", "4i", 0.3062, 0, 0.8638], ["O", "4i", 0.3125, 0, 0.641], ["Se", "2a", 0, 0, 0], ["Se", "4i", 0.3776, 0, 0.2923]], "relaxed_in": "r²SCAN", "starting_structure": "a calculated one, made by putting other elements into a structure from the Materials Project or the Crystallography Open Database and relaxing it with the learned potential PET-OMat"}, "values": {"mean_charges_e": {"Ca": 1.58, "Bi": 1.33, "O": -1.35, "Se": -1.05}, "mean_basin_volumes_Å3": {"Ca": 13.8, "Bi": 23.0, "O": 15.3, "Se": 34.5}}, "ground_state": {"method": "r²SCAN", "program": "our DFT code", "energy_above_hull_meV_per_atom": 17, "magnetic_order": "none"}, "run_times": {"this_property": ["Our DFT code, r²SCAN single point with Bader charges (9 atoms, 200 k-points): 35 s on 4 vCPUs (AMD EPYC)."]}}